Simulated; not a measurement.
{"reaction": "[La(H₂O)₉]³⁺ + C₂O₄²⁻ ⇌ [La(C₂O₄)(H₂O)₆]⁺ + 3 H₂O", "what": "Binding of C₂O₄²⁻, to give La(III) with 1 × oxalate, at a net charge of +1", "ligand": {"name": "oxalate", "as_a_neutral_molecule": "C₂H₂O₄", "SMILES_without_its_movable_protons,_and_with_its_donors_numbered": "[O-:1]C(=[O:2])C([O-:3])=[O:4]"}, "about": "An equilibrium in water at 25 °C and infinite dilution, of the sort that decides what wet etches, cleans and polishes dissolve and keep in solution. A complex here has one central atom, and is given in its lowest form found, with whatever number of bound waters that has. Ions and ligands are crossed to fill series, so many of these species would really precipitate, polymerise or react further, or form too slowly to be seen, and none of that is considered.", "series": ["Binding of C₂O₄²⁻, to give M(III) with 1 × oxalate, at a net charge of +1", "Binding of L, with a charge of −2, to give La(III) with 1 × L, at a net charge of +1", "Binding of C₂O₄²⁻, to give La(III) with n × oxalate, at a net charge of +3 − 2n"], "method": {"solvent": "There are two models of the water, both inside a continuum. The fuller one gives each solute 12 explicit outer waters, beyond any that are bound to its centre. The other has no outer waters. The continuum has no hydrogen bonds, and hydrates small or highly charged ions too weakly, so without outer waters a reaction that neutralises charge is often too favourable by many powers of ten.", "structures": "The learned potential OrbMol-v2, with a cheap continuum and corrections from DFT, searched the number of bound waters, the donors, the protons' places, the shape and the conformation. The lowest forms were then relaxed in B3LYP-D4 by PySCF, in C-PCM water with SMD's radii, with def2-SVP on H to F, def2-TZVP on heavier atoms (less the main groups' f functions), and diffuse functions on N, chalcogens and halogens. They were ranked by their free energy in ωB97M-V, the main method, less 8 kJ/mol for each bound water, which is our estimate of its gain from outer waters. The lowest was given outer waters, as were any close second and any likely form with one or two more bound waters, which may last only among outer ones. The lowest of those was then taken, by that method and the potential's vibrations, or by DFT's own where those were in doubt. It's used in every method. The model with no outer waters uses the form from which that cluster was begun, which needn't be its own lowest. Except under its clusters, a species is described below as it is with no outer waters.", "outer_waters": "The learned potential searched about 250 arrangements of the outer waters on that form, and B3LYP-D4 relaxed the whole of the likeliest cluster in which the solute keeps its protons and ligands. Its vibrations are from one-sided differences of DFT's forces, less the potential's estimate of their anharmonic error. A solute X has the chemical potential of X(H₂O)₁₂, less that of (H₂O)₁₂ at a twelfth of the liquid's concentration. One minimum so stands for the liquid's many arrangements. Bound waters may come off as it relaxes, which leaves more than 12 outer ones, and those further ones are subtracted at water's own chemical potential. The solute's conformation isn't searched again among the waters, so it may keep an inner hydrogen bond that they would really open. A free ligand, or an ion with only water's ligands, usually has the mean of two or three independent searches. Any CCSD(T) value with outer waters is ωB97M-V's, plus what CCSD(T) changes in the reaction without them, in which each proton is for this counted as H₃O⁺ less H₂O. There is none if a species has another form among the waters.", "free_energies": "All methods share the terms for nuclear motion: a rigid rotor with B3LYP-D4's unscaled harmonic vibrations, from differences of its forces, with Grimme's free-rotor entropy for modes under about 100 cm⁻¹. Small imaginary wavenumbers, which waters' nearly free turns often give, count as real. The terms include the spin's multiplicity and the symmetry number, which for a complex and its clusters is that of its donors on the nearest ideal polyhedron, halved if it's chiral and its ligand isn't. A linear complex has the whole molecule's, if that is larger. Other forms, conformers and orbital degeneracy aren't counted. Solutes are at 1 mol/L, and water is the pure liquid.", "stand_ins": "So it searched again, with a closed-shell element standing in for the centre, for the forms and outer waters of [La(H₂O)₉]³⁺, and for the forms and outer waters of [La(C₂O₄)(H₂O)₇]⁺. DFT relaxed both results with the real element, and the second was taken if it was clearly lower or a new form.", "energies": "Final energies are single points by PySCF, in the def2-TZVPD basis with density fitting, in SMD's continuum of water at 25 °C, with SMD18's radii for Br and I and at least 2 Å for each metal. Elements past Kr have def2's scalar-relativistic core potentials, and there is no other relativity, no spin–orbit coupling and no counterpoise correction. The second continuum is C-PCM, with 1.2 times the van der Waals radii (1.32 Å for H, and at least 2.4 Å for metals) and no surface tensions. The values in a vacuum are on the same structures. There most ions with two or more negative charges don't bind their last electrons, which only the basis holds in.", "water": "With outer waters, a water molecule's chemical potential is the step from (H₂O)₁₂ to (H₂O)₁₃, by the means of about 16 searches of each. Without them, it's that of one molecule in the continuum, at 55.34 mol/L.", "properties": "Charges, spins and Wiberg's bond orders are of ωB97M-V's orbitals in SMD, in intrinsic atomic orbitals that are built on the free atoms' Hartree–Fock orbitals. The frontier levels are that calculation's too, where the lowest empty one is often a diffuse state, and the dipole is about the centre of mass.", "tests": "Of 464 species that were searched again with twice the starts, 13 came out over 14 kJ/mol lower with outer waters, which is 2.5 powers of ten in a constant, and 13 as much higher. The largest fall was 25 kJ/mol. Of 925 searches of outer waters on ions that had several, 1 ended over 25 kJ/mol above their middle one, or the lower of two. Such a stray is left out, but wouldn't be noticed in a complex with a ligand, which nearly always has only one. In 189 reactions with no outer waters, ωB97M-V/def2-QZVPPD was 2.9 kJ/mol from the main method on average (4.2% of their free energies' mean size). In 189 reactions with no outer waters, ωB97M-V by Psi4 was 0.9 kJ/mol from the main method on average (1.3% of their free energies' mean size).", "runs": "The runs below include those on rival forms, whose warnings needn't apply to the forms that are used."}, "results": [{"model": "with 12 outer waters", "equation": "[La(H₂O)₉]³⁺ + C₂O₄²⁻ ⇌ [La(C₂O₄)(H₂O)₆]⁺ + 3 H₂O", "known_error": "Against 553 binding constants that were measured, or follow from measured constants, ωB97M-V's values with 12 outer waters were 2.5 powers of ten off on average (50% of their mean size), with a mean error of +1.8. The other methods' average misses were: PBE0-D3(BJ) 3.3, r²SCAN-D4 2.9, CCSD(T) 2.5 (on 131). Between like-charged cases that differ only in the ion or the ligand, the 2741 changes were off by 67% of their measured mean size, and 92% of the 1754 of a power of ten or more had the right sign. Within one oxidation state, the 2708 changes were off by 67% of their measured mean size, and 92% of the 1736 of a power of ten or more had the right sign. The check of ωB97M-V, whose marks were 2 powers of ten, 50% and 85%, was missed. For the 172 with a ligand that we class, like this one, as binding by two donors, the mean error was +2.3, with a standard deviation of 1.8. For the 22 with this case's charges, the mean error was +1.6, with a standard deviation of 1.7. For the 10 with this ion, the mean error was +0.7, with a standard deviation of 3.6. For the 9 with this ligand, the mean error was +1.9, with a standard deviation of 1.5.", "scatter": "Independent searches of one solute's outer waters scatter by about 6 kJ/mol, which here is a standard deviation of about 1.4 in the value.", "log₁₀ K of binding": {"ωB97M-V": 6.4, "PBE0-D3(BJ)": 9.3, "r²SCAN-D4": 7.2}, "agreement": "The 3 methods agree in sign, and span 2.9, or 45% of ωB97M-V's value. They share the structures and the model of the water, whose errors aren't in that spread."}, {"model": "with no outer waters", "equation": "[La(H₂O)₉]³⁺ + C₂O₄²⁻ ⇌ [La(C₂O₄)(H₂O)₇]⁺ + 2 H₂O", "known_error": "Against 553 binding constants that were measured, or follow from measured constants, ωB97M-V's values with no outer waters were 9.3 powers of ten off on average (185% of their mean size), with a mean error of +9.3. The other methods' average misses were: PBE0-D3(BJ) 10.0, r²SCAN-D4 10.1, LC-ωPBE-D3(BJ) 10.4, CCSD(T) 9.1 (on 188). Between like-charged cases that differ only in the ion or the ligand, the 2741 changes were off by 121% of their measured mean size, and 93% of the 1754 of a power of ten or more had the right sign. Within one oxidation state, the 2708 changes were off by 120% of their measured mean size, and 93% of the 1736 of a power of ten or more had the right sign. The check of ωB97M-V, whose marks were 2 powers of ten, 50% and 85%, was missed. For the 172 with a ligand that we class, like this one, as binding by two donors, the mean error was +9.8, with a standard deviation of 4.6. For the 22 with this case's charges, the mean error was +14.4, with a standard deviation of 6.3. For the 10 with this ion, the mean error was +6.9, with a standard deviation of 5.5. For the 9 with this ligand, the mean error was +8.8, with a standard deviation of 1.9.", "log₁₀ K of binding": {"ωB97M-V": 12.5, "PBE0-D3(BJ)": 12.2, "r²SCAN-D4": 12.3, "LC-ωPBE-D3(BJ)": 12.4}, "agreement": "The 4 methods agree in sign, and span 0.3, or 2% of ωB97M-V's value. They share the structures and the model of the water, whose errors aren't in that spread.", "in_another_continuum": {"ωB97M-V in C-PCM": 21.1}}], "free_energy's_parts_kJ_per_mol": {"ωB97M-V energy in a vacuum": -2056.0, "ωB97M-V SMD solvation": 1991.1, "B3LYP-D4 nuclear motion, with spin and symmetry": -6.5, "total with no outer waters": -71.4, "ωB97M-V change to the model with outer waters": 34.8, "total with 12 outer waters": -36.6}, "species": [{"species": "[La(H₂O)₉]³⁺", "spin": "singlet", "coordination_number": 9, "shape": "tricapped trigonal prismatic", "bonds_to_the_centre": [{"donor": "H₂O", "B3LYP-D4_lengths_Å": [2.641, 2.646, 2.65, 2.651, 2.655, 2.655, 2.656, 2.662, 2.664], "ωB97M-V_bond_orders": [0.26, 0.25, 0.25, 0.25, 0.25, 0.25, 0.24, 0.24, 0.24]}], "ωB97M-V_charges_e": {"La": 1.75, "H₂O, on average": 0.14}, "most_positive_proton": {"on": "O", "ωB97M-V_charge_e": 0.426, "B3LYP-D4_bond_length_Å": 0.97}, "ωB97M-V_levels_eV": {"highest filled": -12.187, "lowest empty": 0.184}, "ωB97M-V_dipole_D": 1.79, "ωB97M-V_SMD_solvation_energy_kJ_per_mol": -1807.2, "B3LYP-D4_zero_point_energy_kJ_per_mol": 554.2, "symmetry_number": 6, "searched": {"relaxations by the learned potential": 528, "constitutions ranked by DFT": 21, "forms that DFT began to relax": 13}, "other_forms": [{"form": "[La(H₂O)₈]³⁺", "spin": "singlet", "shape": "square antiprismatic", "donors": {"H₂O": 8}, "free_energy_above_it_with_no_outer_waters_kJ_per_mol": {"ωB97M-V": 7.3, "PBE0-D3(BJ)": 3.0, "r²SCAN-D4": 10.3, "LC-ωPBE-D3(BJ)": 1.9}}, {"form": "[La(H₂O)₁₀]³⁺", "spin": "singlet", "shape": "bicapped square antiprismatic", "donors": {"H₂O": 10}, "free_energy_above_it_with_no_outer_waters_kJ_per_mol": {"ωB97M-V": 26.3, "PBE0-D3(BJ)": 30.6, "r²SCAN-D4": 25.0, "LC-ωPBE-D3(BJ)": 33.5}}], "forms_compared_with_outer_waters": {"about": "Each is from its own search, and as DFT left it. Their free energies are by ωB97M-V and the learned potential's vibrations, and are unsure by about 10 kJ/mol. ", "forms": [{"form": "[La(H₂O)₉]³⁺", "spin": "singlet", "shape": "capped square antiprismatic", "donors": {"H₂O": 9}, "free_energy_kJ_per_mol": 0}, {"form": "[La(H₂O)₈]³⁺", "spin": "singlet", "shape": "dodecahedral", "donors": {"H₂O": 8}, "free_energy_kJ_per_mol": 6}]}, "its_clusters_with_outer_waters": [{"hydrogen_bonds_given_to_the_outer_waters": 17, "hydrogen_bonds_taken_from_them": 7, "ωB97M-V_charge_on_them_e": 0.63, "B3LYP-D4_bonds_to_the_centre_Å": {"H₂O": [2.608, 2.65, 2.668, 2.682, 2.689, 2.706, 2.726, 2.734, 2.77]}, "ωB97M-V_chemical_potential_less_that_with_no_outer_waters_kJ_per_mol": 7.0}, {"hydrogen_bonds_given_to_the_outer_waters": 17, "hydrogen_bonds_taken_from_them": 4, "ωB97M-V_charge_on_them_e": 0.75, "B3LYP-D4_bonds_to_the_centre_Å": {"H₂O": [2.608, 2.616, 2.645, 2.663, 2.668, 2.675, 2.704, 2.715, 2.719]}, "ωB97M-V_chemical_potential_less_that_with_no_outer_waters_kJ_per_mol": -7.0}]}, {"species": "C₂O₄²⁻", "spin": "singlet", "ωB97M-V_most_negative_donor's_charge_e": -0.78, "ωB97M-V_levels_eV": {"highest filled": -8.676, "lowest empty": 1.176}, "ωB97M-V_dipole_D": 0.0, "ωB97M-V_SMD_solvation_energy_kJ_per_mol": -932.7, "B3LYP-D4_zero_point_energy_kJ_per_mol": 61.3, "symmetry_number": 4, "searched": {"relaxations by the learned potential": 176, "constitutions ranked by DFT": 1, "forms that DFT began to relax": 2}, "its_clusters_with_outer_waters": [{"hydrogen_bonds_given_to_the_outer_waters": 0, "hydrogen_bonds_taken_from_them": 8, "ωB97M-V_charge_on_them_e": -0.58, "ωB97M-V_chemical_potential_less_that_with_no_outer_waters_kJ_per_mol": -24.8}, {"hydrogen_bonds_given_to_the_outer_waters": 0, "hydrogen_bonds_taken_from_them": 8, "ωB97M-V_charge_on_them_e": -0.53, "ωB97M-V_chemical_potential_less_that_with_no_outer_waters_kJ_per_mol": -19.6}, {"hydrogen_bonds_given_to_the_outer_waters": 0, "hydrogen_bonds_taken_from_them": 8, "ωB97M-V_charge_on_them_e": -0.59, "ωB97M-V_chemical_potential_less_that_with_no_outer_waters_kJ_per_mol": -25.5}]}, {"species": "[La(C₂O₄)(H₂O)₇]⁺", "spin": "singlet", "coordination_number": 9, "shape": "capped square antiprismatic", "bonds_to_the_centre": [{"donor": "carboxyl O of C₂O₄", "B3LYP-D4_lengths_Å": [2.531, 2.539], "ωB97M-V_bond_orders": [0.33, 0.32]}, {"donor": "H₂O", "B3LYP-D4_lengths_Å": [2.662, 2.668, 2.669, 2.675, 2.675, 2.678, 2.699], "ωB97M-V_bond_orders": [0.24, 0.23, 0.23, 0.23, 0.23, 0.24, 0.22]}], "ωB97M-V_charges_e": {"La": 1.67, "C₂O₄": -1.58, "H₂O, on average": 0.13}, "most_positive_proton": {"on": "O", "ωB97M-V_charge_e": 0.425, "B3LYP-D4_bond_length_Å": 0.97}, "ωB97M-V_levels_eV": {"highest filled": -9.57, "lowest empty": 0.327}, "ωB97M-V_dipole_D": 34.57, "ωB97M-V_SMD_solvation_energy_kJ_per_mol": -687.2, "B3LYP-D4_zero_point_energy_kJ_per_mol": 496.4, "symmetry_number": 1, "searched": {"relaxations by the learned potential": 1320, "constitutions ranked by DFT": 176, "forms that DFT began to relax": 29}, "other_forms": [{"form": "[La(C₂O₄)(H₂O)₆]⁺", "spin": "singlet", "shape": "dodecahedral", "donors": {"carboxyl O of C₂O₄": 2, "H₂O": 6}, "free_energy_above_it_with_no_outer_waters_kJ_per_mol": {"ωB97M-V": -0.2, "PBE0-D3(BJ)": -4.6, "r²SCAN-D4": 2.1, "LC-ωPBE-D3(BJ)": -5.8}}, {"form": "[La(C₂O₄)(H₂O)₈]⁺", "spin": "singlet", "shape": "tricapped trigonal prismatic", "donors": {"carboxyl O of C₂O₄": 1, "H₂O": 8}, "free_energy_above_it_with_no_outer_waters_kJ_per_mol": {"ωB97M-V": 30.8, "PBE0-D3(BJ)": 27.6, "r²SCAN-D4": 24.5, "LC-ωPBE-D3(BJ)": 34.4}}], "B3LYP-D4_harmonic_wavenumbers_cm⁻¹": "22 35 36 39 50 53 61 66 69 70 75 85 88 90 95 99 102 111 117 122 135 137 163 174 185 188 198 206 220 226 230 235 262 272 276 280 285 288 305 336 337 359 365 367 372 380 443 476 498 571 768 863 892 1335 1447 1560 1561 1564 1567 1568 1570 1579 1636 1638 3755 3757 3758 3759 3761 3761 3764 3835 3836 3837 3838 3840 3841 3845", "B3LYP-D4_atoms_Å": "La 0.000 0.000 0.000; O -1.623 -1.638 1.045; C -2.779 -1.302 1.454; O -3.629 -2.063 1.946; C -3.129 0.227 1.308; O -2.215 0.950 0.799; O -4.244 0.624 1.688; O 2.461 1.010 0.459; O -0.033 2.665 -0.132; O 0.206 0.561 2.594; O 1.544 -1.855 1.154; O 0.073 -2.243 -1.442; O 1.318 0.509 -2.271; O -1.730 0.240 -2.031; H -0.632 0.917 2.930; H -1.386 0.304 -2.935; H 2.456 1.945 0.720; H 0.280 3.066 -0.958; H -0.595 -2.868 -1.118; H 0.874 1.064 -2.931; H 2.282 -2.182 0.616; H -0.947 2.977 -0.028; H 2.151 0.966 -2.073; H 1.945 -1.578 1.993; H -0.121 -2.136 -2.386; H 2.950 0.555 1.162; H 0.871 1.232 2.813; H -2.365 0.968 -1.946", "its_clusters_with_outer_waters": [{"its_form_in_this_cluster": {"form": "[La(C₂O₄)(H₂O)₆]⁺", "spin": "singlet", "shape": "dodecahedral", "donors": {"carboxyl O of C₂O₄": 2, "H₂O": 6}}, "hydrogen_bonds_given_to_the_outer_waters": 12, "hydrogen_bonds_taken_from_them": 5, "ωB97M-V_charge_on_them_e": 0.44, "B3LYP-D4_bonds_to_the_centre_Å": {"carboxyl O of C₂O₄": [2.561, 2.566], "H₂O": [2.59, 2.612, 2.647, 2.654, 2.656, 2.689]}, "ωB97M-V_chemical_potential_less_that_with_no_outer_waters_kJ_per_mol": -6.6}], "the_first_cluster's_B3LYP-D4_atoms_Å": "La 0.000 0.000 0.000; O -1.766 -1.172 1.436; C -2.701 -0.557 2.051; O -3.615 -1.081 2.700; C -2.642 1.005 1.943; O -1.657 1.473 1.291; O -3.535 1.681 2.486; O 3.664 2.294 0.424; O 0.126 2.423 -0.905; O 1.455 1.379 1.740; O 2.121 -1.440 0.660; O -0.238 -2.434 -1.037; O 1.433 -0.017 -2.275; O -1.899 0.145 -1.787; H 0.970 2.182 2.041; H -1.609 -0.354 -2.577; H 3.399 3.170 0.040; H 0.347 2.504 -1.861; H -0.928 -2.990 -0.605; H 1.366 0.834 -2.768; H 2.869 -1.046 0.157; H -0.642 3.015 -0.758; H 2.369 -0.079 -1.972; H 2.319 -1.288 1.612; H -0.475 -2.361 -1.984; H 4.420 2.481 1.001; H 2.278 1.714 1.302; H -2.191 1.034 -2.112; O -0.188 3.518 2.269; H -0.456 3.750 3.171; H -0.889 2.909 1.923; O 1.021 2.403 -3.480; H 0.476 2.515 -4.273; H 1.735 3.094 -3.518; O 2.247 -0.690 3.330; H 3.100 -0.514 3.755; H 1.974 0.168 2.926; O -0.491 -1.454 -3.619; H -0.396 -1.749 -4.536; H 0.356 -1.022 -3.369; O -1.914 4.367 -0.687; H -1.163 4.933 -0.409; H -2.506 4.309 0.104; O 2.929 4.289 -3.323; H 2.933 4.461 -2.349; H 3.817 3.955 -3.523; O 0.443 5.425 0.427; H 0.455 6.310 0.822; H 0.238 4.803 1.171; O 3.850 -0.037 -0.985; H 4.745 -0.229 -1.300; H 3.889 0.848 -0.545; O 2.867 4.694 -0.602; H 3.490 5.390 -0.345; H 1.989 4.978 -0.232; O -3.608 4.228 1.474; H -3.558 3.330 1.890; H -3.314 4.840 2.166; O -2.781 2.597 -2.632; H -2.443 3.289 -2.018; H -2.438 2.845 -3.504; O -2.155 -3.676 0.500; H -2.080 -2.822 0.997; H -1.802 -4.352 1.098"}], "run_times": ["a search by a learned potential (OrbMol-v2, with a cheap continuum), with single points by B3LYP-D4 in C-PCM water in PySCF, 3 runs (3 to 31 atoms): 18 to 610 s each on 8 vCPUs (AMD EPYC).", "relaxation of the likeliest forms by B3LYP-D4 in C-PCM water, in PySCF, 7 runs (19 to 31 atoms): 249 to 1,680 s each on 8 vCPUs (AMD EPYC, Intel Xeon).", "a search by a learned potential (OrbMol-v2, with a cheap continuum), with single points and forces by B3LYP-D4 in C-PCM water in PySCF (31 atoms): 472 s on 8 vCPUs (AMD EPYC).", "a search by a learned potential (OrbMol-v2, with a cheap continuum and a closed-shell stand-in for the centre), with single points by B3LYP-D4 in C-PCM water in PySCF (28 atoms): 480 s on 8 vCPUs (AMD EPYC).", "a search by a learned potential (OrbMol-v2, with a cheap continuum and a closed-shell stand-in for the centre), with single points and forces by B3LYP-D4 in C-PCM water in PySCF (31 atoms): 455 s on 8 vCPUs (Intel Xeon).", "relaxation of the likeliest forms by B3LYP-D4 in C-PCM water, in PySCF, 2 runs (3 to 6 atoms): 17 to 27 s each on 4 vCPUs (AMD EPYC).", "vibrations by B3LYP-D4 in C-PCM water, in PySCF, 2 runs (3 to 6 atoms): 5 to 36 s each on 4 vCPUs (AMD EPYC).", "def2-TZVPD single points in PySCF, in four functionals in SMD water, and in ωB97M-V also in C-PCM and a vacuum, 8 runs (3 to 28 atoms): 11 to 1,203 s each on 4 vCPUs (AMD EPYC, Intel Xeon).", "def2-TZVPD single points in PySCF, with no result as it ran out of memory, 2 runs: 41 to 49 s each on 4 vCPUs (AMD EPYC, Intel Xeon).", "def2-TZVPD single points in PySCF, in four functionals in SMD water, and in ωB97M-V also in C-PCM and a vacuum, 9 runs (28 to 31 atoms): 718 to 1,047 s each on 8 vCPUs (AMD EPYC, Intel Xeon).", "vibrations by B3LYP-D4 in C-PCM water, in PySCF, 7 runs (25 to 31 atoms): 797 to 2,041 s each on 16 vCPUs (AMD EPYC, Intel Xeon).", "a search of outer waters by a learned potential (OrbMol-v2, with a cheap continuum), 8 runs (42 to 64 atoms): 415 to 1,722 s each on 32 vCPUs (AMD EPYC, Intel Xeon).", "relaxation with outer waters by B3LYP-D4 in C-PCM water, in PySCF, 11 runs (42 to 64 atoms): 591 to 2,362 s each on 16 vCPUs (AMD EPYC, Intel Xeon).", "a search of outer waters by a learned potential (OrbMol-v2, with a cheap continuum), with a closed-shell stand-in for the centre, 5 runs (61 to 64 atoms): 1,634 to 3,139 s each on 32 vCPUs (AMD EPYC).", "def2-TZVPD single points in PySCF, in three functionals in SMD water, 5 runs (61 to 64 atoms): 777 to 1,425 s each on 32 vCPUs (AMD EPYC, Intel Xeon).", "vibrations with outer waters by B3LYP-D4 in C-PCM water, in PySCF, 13 runs (42 to 64 atoms): 1,340 to 4,021 s each on 32 vCPUs (AMD EPYC, Intel Xeon).", "def2-TZVPD single points in PySCF, in three functionals in SMD water, 3 runs (42 atoms): 539 to 714 s each on 16 vCPUs (AMD EPYC).", "a search by a learned potential (OrbMol-v2, with a cheap continuum), with single points by B3LYP-D4 in C-PCM water in PySCF (31 atoms): 857 s on 16 vCPUs (AMD EPYC).", "relaxation of the likeliest forms by B3LYP-D4 in C-PCM water, in PySCF, 4 runs (28 to 31 atoms): 750 to 1,655 s each on 16 vCPUs (AMD EPYC, Intel Xeon).", "a search by a learned potential (OrbMol-v2, with a cheap continuum), with single points and forces by B3LYP-D4 in C-PCM water in PySCF, 2 runs (31 atoms): 867 to 1,063 s each on 16 vCPUs (AMD EPYC).", "a search by a learned potential (OrbMol-v2, with a cheap continuum and a closed-shell stand-in for the centre), with single points by B3LYP-D4 in C-PCM water in PySCF (31 atoms): 813 s on 16 vCPUs (AMD EPYC).", "a search by a learned potential (OrbMol-v2, with a cheap continuum and a closed-shell stand-in for the centre), with single points and forces by B3LYP-D4 in C-PCM water in PySCF, 2 runs (31 to 34 atoms): 1,067 to 1,340 s each on 16 vCPUs (AMD EPYC, Intel Xeon).", "relaxation with outer waters by B3LYP-D4 in C-PCM water, in PySCF, 2 runs (64 atoms): 1,026 to 1,029 s each on 32 vCPUs (AMD EPYC)."]}